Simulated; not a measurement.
{"series": "The ions of IrBr(CO)ₙ, in the gas", "what_changes": "the number of CO ligands, n", "about": "These values are gathered from the members' own records, and the series may have further members that aren't given here. A pair of members is compared in the methods that have both. The methods disagree on it if two put it in opposite orders, each by more than any stated margin, and it's otherwise too close to tell if one is within that margin. Signs are counted likewise. A percentage is null where the mean size is within the margin. Agreement between methods doesn't show that they're right.", "quantities": [{"quantity": "the vertical ionisation energy, in eV", "methods_and_checks": ["Single points in PySCF, in a triple-zeta basis with diffuse functions (quadruple zeta for CCSD(T)), on ωB97X-D3(BJ) structures, with a shared spin–orbit shift and, unless the value is vertical, zero-point energy. A member may never have been made. The check that follows covers only the members that are marked as within it. On 24 measured vertical ionisation energies of transition metals' compounds (d⁰ and d¹⁰ halides and oxides, metallocenes and two carbonyls), ωB97M-V is off by a mean of 0.22 eV (2.3%), which passes the limit of 5% that was set beforehand, as do its trends."], "members": [{"member": "IrBr", "ωB97M-V": 8.92, "PBE0-D3(BJ)": 8.79, "r²SCAN-D4": 8.85, "B2GP-PLYP-D3(BJ)": 8.88, "CCSD(T)": 8.75}, {"member": "IrBr(CO)", "ωB97M-V": 9.35, "PBE0-D3(BJ)": 9.32, "r²SCAN-D4": 9.31, "B2GP-PLYP-D3(BJ)": 9.4, "CCSD(T)": 9.41}, {"member": "IrBr(CO)2", "ωB97M-V": 9.39, "PBE0-D3(BJ)": 9.41, "r²SCAN-D4": 9.41, "B2GP-PLYP-D3(BJ)": 9.63, "CCSD(T)": 9.56}, {"member": "IrBr(CO)3", "ωB97M-V": 8.99, "PBE0-D3(BJ)": 9.07, "r²SCAN-D4": 9.01, "B2GP-PLYP-D3(BJ)": 9.26, "CCSD(T)": 9.16}], "agreement": {"margin": 0.05, "all methods": {"on_each_member's_sign": {"agree": 4, "disagree": 0}, "on_each_pair's_order": {"agree": 5, "disagree": 0, "too_close_to_tell": 1}}, "PBE0-D3(BJ) against ωB97M-V": {"on_each_member's_sign": {"agree": 4, "disagree": 0}, "on_each_pair's_order": {"agree": 5, "disagree": 0, "too_close_to_tell": 1}, "mean_difference": -0.015, "mean_absolute_difference_as_percent_of_the_mean_size": 0.7, "mean_absolute_difference_in_changes_between_members_as_percent_of_their_mean_size": 38.4}, "r²SCAN-D4 against ωB97M-V": {"on_each_member's_sign": {"agree": 4, "disagree": 0}, "on_each_pair's_order": {"agree": 5, "disagree": 0, "too_close_to_tell": 1}, "mean_difference": -0.0175, "mean_absolute_difference_as_percent_of_the_mean_size": 0.4, "mean_absolute_difference_in_changes_between_members_as_percent_of_their_mean_size": 18.6}, "B2GP-PLYP-D3(BJ) against ωB97M-V": {"on_each_member's_sign": {"agree": 4, "disagree": 0}, "on_each_pair's_order": {"agree": 5, "disagree": 0, "too_close_to_tell": 1}, "mean_difference": 0.13, "mean_absolute_difference_as_percent_of_the_mean_size": 1.6, "mean_absolute_difference_in_changes_between_members_as_percent_of_their_mean_size": 63.3}, "CCSD(T) against ωB97M-V": {"on_each_member's_sign": {"agree": 4, "disagree": 0}, "on_each_pair's_order": {"agree": 5, "disagree": 0, "too_close_to_tell": 1}, "mean_difference": 0.0575, "mean_absolute_difference_as_percent_of_the_mean_size": 1.6, "mean_absolute_difference_in_changes_between_members_as_percent_of_their_mean_size": 63.8}}}, {"quantity": "the adiabatic ionisation energy, in eV", "methods_and_checks": ["Single points in PySCF, in a triple-zeta basis with diffuse functions (quadruple zeta for CCSD(T)), on ωB97X-D3(BJ) structures, with a shared spin–orbit shift and, unless the value is vertical, zero-point energy. A member may never have been made. Each ion has the lowest form that any start reached. Other isomers weren't searched for, and may lie lower. The check that follows covers only the members that are marked as within it. On 23 measured adiabatic ionisation energies of transition metals' compounds (small oxides, carbonyls, Cp compounds and three monofluorides), ωB97M-V is off by a mean of 0.22 eV (2.9%), which passes the limit of 5% that was set beforehand, as do its trends."], "members": [{"member": "IrBr", "ωB97M-V": 8.9, "PBE0-D3(BJ)": 8.8, "r²SCAN-D4": 8.78, "B2GP-PLYP-D3(BJ)": 8.84, "CCSD(T)": 8.81}, {"member": "IrBr(CO)", "ωB97M-V": 9.04, "PBE0-D3(BJ)": 9.0, "r²SCAN-D4": 8.91, "B2GP-PLYP-D3(BJ)": 8.97, "CCSD(T)": 8.96}, {"member": "IrBr(CO)2", "ωB97M-V": 9.14, "PBE0-D3(BJ)": 9.24, "r²SCAN-D4": 9.26, "B2GP-PLYP-D3(BJ)": 9.48, "CCSD(T)": 9.36}, {"member": "IrBr(CO)3", "ωB97M-V": 8.81, "PBE0-D3(BJ)": 8.91, "r²SCAN-D4": 8.95, "B2GP-PLYP-D3(BJ)": 9.14, "CCSD(T)": 8.98}], "agreement": {"margin": 0.05, "all methods": {"on_each_member's_sign": {"agree": 4, "disagree": 0}, "on_each_pair's_order": {"agree": 4, "disagree": 2}}, "PBE0-D3(BJ) against ωB97M-V": {"on_each_member's_sign": {"agree": 4, "disagree": 0}, "on_each_pair's_order": {"agree": 5, "disagree": 1}, "mean_difference": 0.015, "mean_absolute_difference_as_percent_of_the_mean_size": 0.9, "mean_absolute_difference_in_changes_between_members_as_percent_of_their_mean_size": 65.5}, "r²SCAN-D4 against ωB97M-V": {"on_each_member's_sign": {"agree": 4, "disagree": 0}, "on_each_pair's_order": {"agree": 4, "disagree": 1, "too_close_to_tell": 1}, "mean_difference": 0.0025, "mean_absolute_difference_as_percent_of_the_mean_size": 1.4, "mean_absolute_difference_in_changes_between_members_as_percent_of_their_mean_size": 92.9}, "B2GP-PLYP-D3(BJ) against ωB97M-V": {"on_each_member's_sign": {"agree": 4, "disagree": 0}, "on_each_pair's_order": {"agree": 4, "disagree": 2}, "mean_difference": 0.135, "mean_absolute_difference_as_percent_of_the_mean_size": 2.2, "mean_absolute_difference_in_changes_between_members_as_percent_of_their_mean_size": 143.4}, "CCSD(T) against ωB97M-V": {"on_each_member's_sign": {"agree": 4, "disagree": 0}, "on_each_pair's_order": {"agree": 4, "disagree": 1, "too_close_to_tell": 1}, "mean_difference": 0.055, "mean_absolute_difference_as_percent_of_the_mean_size": 1.6, "mean_absolute_difference_in_changes_between_members_as_percent_of_their_mean_size": 104.4}}}, {"quantity": "the adiabatic electron affinity, in eV", "methods_and_checks": ["Single points in PySCF, in a triple-zeta basis with diffuse functions (quadruple zeta for CCSD(T)), on ωB97X-D3(BJ) structures, with a shared spin–orbit shift and, unless the value is vertical, zero-point energy. A member may never have been made. Each ion has the lowest form that any start reached. Other isomers weren't searched for, and may lie lower. The check that follows covers only the members that are marked as within it. On 36 measured adiabatic electron affinities of transition metals' compounds (mostly oxides and carbonyls, with only two halides), ωB97M-V is off by a mean of 0.20 eV (9.8%), which passes the limit of 12% that was set beforehand, as do its trends."], "members": [{"member": "IrBr", "note": "The spin–orbit shift, which is only rough for a transition metal's ions, is 0.11 eV for this value. The doublet of IrBr⁻ lies too close to its quartet to be sure of its spin.", "ωB97M-V": 1.83, "PBE0-D3(BJ)": 1.92, "r²SCAN-D4": 2.03, "B2GP-PLYP-D3(BJ)": 1.94, "CCSD(T)": 2.05}, {"member": "IrBr(CO)", "ωB97M-V": 3.19, "PBE0-D3(BJ)": 3.2, "r²SCAN-D4": 3.3, "B2GP-PLYP-D3(BJ)": 3.51, "CCSD(T)": 3.43}, {"member": "IrBr(CO)2", "ωB97M-V": 2.1, "PBE0-D3(BJ)": 2.14, "r²SCAN-D4": 2.21, "B2GP-PLYP-D3(BJ)": 2.22, "CCSD(T)": 2.15}, {"member": "IrBr(CO)3", "ωB97M-V": 1.58, "PBE0-D3(BJ)": 1.77, "r²SCAN-D4": 1.9, "B2GP-PLYP-D3(BJ)": 1.66, "CCSD(T)": 1.57}], "agreement": {"margin": 0.05, "all methods": {"on_each_member's_sign": {"agree": 4, "disagree": 0}, "on_each_pair's_order": {"agree": 6, "disagree": 0}}, "PBE0-D3(BJ) against ωB97M-V": {"on_each_member's_sign": {"agree": 4, "disagree": 0}, "on_each_pair's_order": {"agree": 6, "disagree": 0}, "mean_difference": 0.0825, "mean_absolute_difference_as_percent_of_the_mean_size": 3.8, "mean_absolute_difference_in_changes_between_members_as_percent_of_their_mean_size": 11.6}, "r²SCAN-D4 against ωB97M-V": {"on_each_member's_sign": {"agree": 4, "disagree": 0}, "on_each_pair's_order": {"agree": 6, "disagree": 0}, "mean_difference": 0.185, "mean_absolute_difference_as_percent_of_the_mean_size": 8.5, "mean_absolute_difference_in_changes_between_members_as_percent_of_their_mean_size": 14.1}, "B2GP-PLYP-D3(BJ) against ωB97M-V": {"on_each_member's_sign": {"agree": 4, "disagree": 0}, "on_each_pair's_order": {"agree": 6, "disagree": 0}, "mean_difference": 0.157, "mean_absolute_difference_as_percent_of_the_mean_size": 7.2, "mean_absolute_difference_in_changes_between_members_as_percent_of_their_mean_size": 14.3}, "CCSD(T) against ωB97M-V": {"on_each_member's_sign": {"agree": 4, "disagree": 0}, "on_each_pair's_order": {"agree": 6, "disagree": 0}, "mean_difference": 0.125, "mean_absolute_difference_as_percent_of_the_mean_size": 6.0, "mean_absolute_difference_in_changes_between_members_as_percent_of_their_mean_size": 18.0}}}, {"quantity": "the peak of the total cross section for ionisation by electrons, in Å²", "methods_and_checks": ["The binary-encounter-Bethe (BEB) model, on PySCF's Hartree–Fock orbitals with its threshold moved to DFT's ionisation energy, or on G₀W₀'s levels from ωB97X-D3(BJ). Both have core potentials beyond Ne. On 1 measured peak cross section of a transition metal's compound, BEB on Hartree–Fock's levels is off by 0.30 Å² (2.0%), but that is too few to judge."], "members": [{"member": "IrBr", "BEB on Hartree–Fock's levels": 10.4, "BEB on G₀W₀'s levels": 11.9}, {"member": "IrBr(CO)", "BEB on Hartree–Fock's levels": 12.0, "BEB on G₀W₀'s levels": 13.7}, {"member": "IrBr(CO)2", "BEB on Hartree–Fock's levels": 13.9, "BEB on G₀W₀'s levels": 16.0}, {"member": "IrBr(CO)3", "BEB on Hartree–Fock's levels": 16.7, "BEB on G₀W₀'s levels": 19.4}], "agreement": {"BEB on G₀W₀'s levels against BEB on Hartree–Fock's levels": {"on_each_member's_sign": {"agree": 4, "disagree": 0}, "on_each_pair's_order": {"agree": 6, "disagree": 0}, "mean_difference": 2.0, "mean_absolute_difference_as_percent_of_the_mean_size": 15.1, "mean_absolute_difference_in_changes_between_members_as_percent_of_their_mean_size": 19.2}}}, {"quantity": "the mean static electronic polarisability, in Å³", "methods_and_checks": ["ωB97M-V without its VV10 term, in PySCF, with all electrons in x2c-TZVPPall and diffuse functions. The polarisability is the electronic part alone, from the dipole in small static fields. The check that follows covers only the members that are marked as within it. On 16 measured polarisabilities (of hydrides, halides, three metallocenes and OsO4), ωB97M-V is off by a mean of 0.31 Å³ (3.6%), which passes the limit of 6% that was set beforehand, as do its trends."], "members": [{"member": "IrBr", "ωB97M-V": 9.34}, {"member": "IrBr(CO)", "ωB97M-V": 11.6}, {"member": "IrBr(CO)2", "ωB97M-V": 13.3}, {"member": "IrBr(CO)3", "ωB97M-V": 15.7}]}]}